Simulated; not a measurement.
{"formula": "ZrAgZn", "space_group": "P-6m2", "property": "electric field gradients and quadrupole couplings", "method": {"name": "r²SCAN", "program": "dft", "known_error": "In our tests on 74 crystals, 83 quadrupole couplings of various elements lay typically 10% from the measured ones, and within 25% four times in five, though small ones can be far off."}, "notes": ["The gradients are for atoms at rest. Vzz is the tensor's principal value of largest size. A coupling is the size of eQVzz/h, for the isotope's tabulated quadrupole moment Q (Stone, IAEA, INDC(NDS)-0833, 2021)."], "caution": "Some of these results are doubtful; see the notes after them.", "values": {"sites": {"Zr": {"Vzz_1e21_V_per_m2": 1.82, "asymmetry": 0.0, "isotope": "91Zr", "quadrupole_coupling_size_MHz": 7.76, "highest_NQR_line_MHz": 2.33}, "Ag": {"Vzz_1e21_V_per_m2": 7.26, "asymmetry": 0.0}, "Zn": {"Vzz_1e21_V_per_m2": 6.16, "asymmetry": 0.0, "Vzz_axis": "along c (towards a neighbouring Zn)", "isotope": "67Zn", "quadrupole_coupling_size_MHz": 18.2, "highest_NQR_line_MHz": 5.45}}}, "structure": {"cell": {"a": 4.606, "c": 2.89}, "sites": [["Zr", "1a", 0, 0, 0], ["Ag", "1d", "1/3", "2/3", 0.5], ["Zn", "1f", "2/3", "1/3", 0.5]], "relaxed_in": "r²SCAN", "starting_structure": "a calculated one from the Alexandria database"}, "ground_state": {"method": "r²SCAN", "program": "dft", "energy_above_hull_meV_per_atom": 51, "magnetic_order": "none"}, "notes_on_the_results": {"notes": ["At Zr and Ag, a coarser mesh of k-points may change the gradient by up to a quarter, or by 0.04 × 10²¹ V/m² where it is small.", "The remaining notes are on the crystal's structure and ground state.", "Another structure of this formula, one from Alexandria in space group P6_3/mmc, lies 10 meV per atom below the crystal."]}, "run_times": {"this_property": ["r²SCAN single point with electric field gradients (3 atoms, 22,464 k-points): 13 s on 16 vCPUs (AMD EPYC).", "r²SCAN single point with electric field gradients (3 atoms, 9,072 k-points): 24 s on 4 vCPUs (AMD EPYC).", "Together these used 5.1 vCPU-minutes."]}}